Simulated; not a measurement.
{"formula": "SrZn2Sb2", "space_group": "P-3m1", "property": "point defect", "of": {"defect": "Ho on Sr's site"}, "method": {"name": "HSE06 supercell at one k-point, with the atoms held where r²SCAN+rVV10 left them after a search in PBEsol, and corrected for its size, with the 4f electrons of Ho held in the core, as many as Ho³⁺ has", "program": "VASP 6.6.1, with our DFT code for the band gap and the permittivities, and pydefect 0.10.1 for the correction", "known_error": "This sort of defect wasn't checked systematically, but donors' levels deeper than 0.1 eV were 0.3 eV from measured ones on average, and anion vacancies' 0.5 eV; any level at which the 4f shell of Ho gains or loses an electron is missing, and so is any charge that needs one; those tests had no host whose gap r²SCAN closes."}, "notes": ["Charges from +1 to −1 were calculated, in a supercell of 50 atoms whose images lie 10.9 Å apart. There, at one mean-value k-point, away from Γ, VASP relaxed ten defect structures with PBEsol, and then, with r²SCAN+rVV10, the best at each charge that the defect held. A relaxation stops, often at its first step in the second functional, once it is predicted to gain under 4 meV more in the first or 8 meV in the second, and that gain is counted. One that runs out of steps may have up to 50 meV left. The size correction (after Kumagai and Oba) uses a static permittivity of 18 to 21 by axis, from our DFT code's perturbation theory with r²SCAN. That functional gives this crystal next to no gap, so the permittivity is a rough one, from a coarse k-mesh that avoids the points of high symmetry.", "A shallow level's depth isn't the hybrid's own, since the model takes its mass and permittivity from the study in r²SCAN."], "caution": "Some of these results are doubtful; see the notes after them.", "values": {"host_band_gap_eV": 0.38, "stable_charges": [1, 0], "transition_levels": [{"charges": "+1/0", "above_valence_band_eV": 0.38, "below_conduction_band_eV": 0.0, "kind": "shallow donor"}]}, "structure": {"cell": {"a": 4.486, "c": 7.684}, "sites": [["Sr", "1a", 0, 0, 0], ["Zn", "2d", "1/3", "2/3", 0.3669], ["Sb", "2d", "1/3", "2/3", 0.729]], "relaxed_in": "r²SCAN+rVV10", "starting_structure": "a measured one from the Crystallography Open Database"}, "ground_state": {"method": "r²SCAN+rVV10", "program": "our DFT code", "energy_above_hull_meV_per_atom": 0, "magnetic_order": "none"}, "notes_on_the_results": {"notes": ["VASP then ran HSE06 on two of the defect's structures and on the perfect cell, with the atoms held. Those are the states that were stable in r²SCAN or might become so, and the hybrid hasn't tested any other charge. The valence-band top is the perfect cell's highest level, moved by r²SCAN's step from its k-point to the true top, and the gap of 0.4 eV is HSE06's by our DFT code. Spin–orbit coupling is left out, and may narrow that gap by up to a few tenths of an eV.", "As the Fermi level rises through the gap, the defect's charge goes from +1 to 0. (+1/0) is shallow: no deeper state of its electron was found, and a hydrogen-like model with a calculated band mass of 0.13 free-electron masses binds it by under 0.01 eV. No negative state was found to be stable in the gap.", "Counting from the valence-band top, the study from r²SCAN+rVV10's energies, in the same gap, has (+1/0) shallow, under 0.01 eV from the conduction-band bottom by a hydrogen-like model.", "At a charge of +1, it has 6 Sb at 3.15 to 3.24 Å and 6 Zn at 3.83 Å, where Sr had 6 Sb at 3.32 Å and 6 Zn at 3.83 Å.", "In HSE06 some of the charge is in a band at a charge of 0, so that state is left out.", "The 4f electrons of Ho are held in the core, so any band edge, level or trapping that they would bring is left out. At a charge of −1 the extra electrons spread widely from each of the search's usual starting structures that settled in PBEsol, whose conduction band lies too low. So four distorted starting structures were relaxed again at a k-point where that band lies 0.62 eV higher. None gave a settled structure with those electrons localised in the gap. A DX centre isn't ruled out.", "These further numbers aren't settled. A state at a charge of 0 isn't counted, since some of the charge is in a band. If it is counted, then by HSE06's own states, at +1 and 0, (+1/0) lies 0.32 eV inside the conduction band. The energy of so spread an electron depends on the cell. At its one k-point, the perfect crystal's lowest empty level lies 0.50 eV above the conduction-band bottom, and the electron gains up to 0.10 eV by exchange with itself.", "With so narrow a gap in r²SCAN the bands are far from parabolic, so the band mass is rough, and so is a shallow level's depth. Only the nearest neighbours are listed, so longer bonds may be left out.", "In r²SCAN+rVV10 the crystal's bands meet or nearly do, so its step to the valence-band top is rough.", "The remaining notes are on the crystal's structure and ground state.", "Learned potentials relaxed some other structures of this formula and put them higher, and DFT didn't calculate them, so one may still be lower.", "The ground state's bands, in r²SCAN+rVV10, touch or overlap only slightly, and that functional can close a real gap."]}, "run_times": {"this_property": ["Our DFT code, r²SCAN single point, 2 runs (5 atoms): 6 s (75 k-points) and 9 s (847 k-points) on 4 vCPUs (AMD EPYC).", "Our DFT code, r²SCAN single point with band energies, 2 runs (5 atoms, 375 k-points): 7 s (bands at 9 k-points) and 15 s (bands at 203 k-points) on 4 vCPUs (AMD EPYC).", "Our DFT code, r²SCAN single point with band energies (5 atoms, 375 k-points, bands at 679 k-points): 8 s on 16 vCPUs (AMD EPYC).", "Our DFT code, HSE06 single point with band energies, 4 runs (5 atoms, 144 k-points): from 32 s (bands at 1 k-point) to 52 s (bands at 4 k-points) on 16 vCPUs (AMD EPYC), summing to 3.0 min.", "Our DFT code, r²SCAN single point with band energies (5 atoms, 196 k-points, bands at 4 k-points): 6 s on 4 vCPUs (AMD EPYC).", "Our DFT code, r²SCAN DFPT permittivity and Born charges with their ground state (5 atoms, 75 k-points): 2.4 min on 4 vCPUs (AMD EPYC).", "Our DFT code, r²SCAN DFPT Γ-point phonons with their ground state (5 atoms, 75 k-points): 4.7 min on 4 vCPUs (AMD EPYC).", "pydefect, finite-size charge corrections, 10 runs: 2 to 3 s each on 4 vCPUs (AMD EPYC), summing to 21 s.", "Its runs, timed or not, include those on the perfect crystal, and the semilocal search for the defect's structures."]}}